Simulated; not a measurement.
{"formula": "CsAcO2", "space_group": "R-3m", "property": "band gap", "method": {"name": "HSE06, without phonons or spin–orbit coupling, but for the values that name the coupling", "program": "dft", "known_error": "In our tests on 150 semiconductors to which it gave 1 to 4 eV, HSE06 missed the measured gap by 0.3 eV on average, and was up to about 1 eV too narrow in ionic ones."}, "notes": ["The change that spin–orbit coupling makes to the gap is from HSE06 made self-consistent with it.", "In our tests on 16 gaps under 4 eV, HSE06 with the coupling was 0.2 eV narrower than measured on average, and it can be 1 eV narrower in an ionic crystal.", "Coordinates of k are in the reciprocal axes of the conventional cell."], "values": {"band_gap_eV": 3.76, "gap_type": "direct", "valence_top_at": "zone-boundary point k = (0, 0.5, 1)", "conduction_bottom_at": "zone-boundary point k = (0, 0.5, 1)", "least_direct_gap_eV": 3.76, "band_gap_with_spin_orbit_eV": 3.55, "least_direct_gap_with_spin_orbit_eV": 3.55}, "structure": {"cell": {"a": 3.902, "c": 20.851}, "sites": [["Cs", "3a", 0, 0, 0], ["Ac", "3b", 0, 0, 0.5], ["O", "6c", 0, 0, 0.225]], "relaxed_in": "r²SCAN", "starting_structure": "a calculated one from the Open Quantum Materials Database"}, "ground_state": {"method": "r²SCAN", "program": "dft", "energy_above_hull_meV_per_atom": 0, "band_gap_eV": 2.85, "band_gap_with_spin_orbit_eV": 2.65, "magnetic_order": "none"}, "run_times": {"this_property": ["HSE06 single point with band energies, 2 runs (4 atoms, bands at 1 k-point): 4 s (49 k-points) and 11 s (108 k-points) on 16 vCPUs (Intel Xeon).", "HSE06+SOC single point with band energies (4 atoms, 49 k-points, bands at 1 k-point): 2.5 min on 16 vCPUs (Intel Xeon).", "Together these used 45 vCPU-minutes."]}}